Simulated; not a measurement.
{"material": "amorphous SiO₂/largely crystalline HfO₂ with an oxide layer of 50% In and 50% Li", "family": "dipole layers between amorphous silica and largely crystalline hafnia", "design": {"dopant": "Li", "codopant": "In", "share": 50}, "added_cations_1e14_per_cm2": {"In": 3.63, "Li": 3.63}, "method": "Learned potentials made this structure. NEP89 quenched the two films, and PET-MAD relaxed them, and then, with every mass set to 25 u, melted the middle of the stack at 5000 K, held it at 3200 K for 4.5 ps, cooled it to 1400 K in 9 ps and then to 100 K, and relaxed it. r²SCAN at 500 eV (PAW, Γ point, dipole correction) then relaxed it for up to 12 steps, towards 0.12 eV/Å. Atoms tagged 0 stayed where the potentials put them, and those tagged 2 moved as one body. The undoped stacks' and crystalline oxides' values were calculated beforehand in the DFT code, with the same PAW files. A threshold shift is the vacuum step of a blank, which is the same stack with a layer of HfO₂, less this stack's.", "check_against_measurements": "This method missed its check: for six elements, differences between mean shifts were 0.32 V off, where 0.25 was allowed and predicting no change gives 0.44. That supports a large change's direction, and not its size. The other quantities are unchecked. No measured shift was compared for In. No measured shift was compared for Li.", "limits": "There is no silicon channel, gate metal or fixed charge, and the layer was put at the interface by hand. The potentials have no explicit long-range electrostatics. PET-MAD's energies favour large dipoles more than r²SCAN's do, so it probably exaggerates differences between layers. The slab's free faces can set its gap. The melt's height is fixed by an assumed volume for each oxide, which the added thickness mostly repeats.", "note": "This is one small glass. Its step scatters from glass to glass by 0.6 to 1.2 V, depending on the layer, so only the mean of many is a prediction. A state's shares are as the DFT code divides it among the atoms, and another division would give other shares.", "zero_of_the_shifts": "The blank only adds HfO₂ to HfO₂, which should shift nothing, yet its vacuum step lies 0.26 ± 0.05 V from that of the stack with no layer, for an unknown cause. So the zero of these shifts is unsure by about that much, and those from the blank were mostly more negative than the measured ones.", "threshold_shift_of_all_cells_V": {"mean": -0.662, "standard_error": 0.074, "cells": 127, "mean_from_the_stack_with_no_layer": -0.394}, "r2SCAN": {"vacuum_step_hafnia_less_silica_eV": -0.459, "slab_gap_eV": 2.799, "highest_filled_state_shares": {"O": 0.95, "Si": 0.0, "Hf": 0.04, "Li": 0.0, "In": 0.0}, "lowest_empty_state_shares": {"O": 0.48, "Si": 0.04, "Hf": 0.04, "Li": 0.02, "In": 0.42}, "threshold_shift_V": -1.221, "largest_force_left_eV_per_angstrom": 0.099, "dopants": {"In": {"effective_coordination_number": 4.66, "oxygen_bond_angstrom": 2.118, "share_of_its_oxygens_on_Si": 0.32, "share_of_its_oxygens_on_Hf": 0.79}, "Li": {"effective_coordination_number": 3.38, "oxygen_bond_angstrom": 2.026, "share_of_its_oxygens_on_Si": 0.47, "share_of_its_oxygens_on_Hf": 0.6}}, "Si_O_Si_bridges": 43, "oxygens_on_one_Si": 11, "O_O_bonds": 0}, "structure_from_the_learned_potentials": {"cell_angstrom": [10.5, 10.5, 28.0], "elements": "O O Si O O Si O Si Si O O O Si O O O O O O O O O O Si O O O O O Si Si O Si Si O O O O Si O O O O Si Si O Si Si Si O O Si Si O Si O O O Si O O O Si O Si O O Si O O O Si O O Hf O O O Hf O Hf O O O O O O Hf O O Hf O O O O O Hf O Hf O Hf O Hf O Hf Hf O Hf Hf Hf O Hf O O Hf O O Hf O Hf O Hf O O O O O O O O Hf Hf O Hf O O O O Hf O Hf O O O Li O Li O O O O In Li In Li In O O In O", "tags": "1011100100000111101111000110011001011110001000101000001011010010000110101212212112111221121111211222112222122221212121221122122111121112222112121111111111111111", "positions_angstrom": [[6.929, 7.997, 11.548], [4.267, 9.809, 8.88], [8.505, 4.396, 13.553], [8.586, 9.367, 17.42], [9.814, 1.456, 11.492], [1.011, 0.326, 6.833], [6.202, 9.382, 6.96], [8.491, 1.224, 10.646], [4.406, 6.244, 7.302], [1.91, 1.123, 5.732], [3.037, 5.492, 7.692], [6.726, 3.792, 5.272], [10.164, 8.204, 6.72], [1.103, 6.446, 9.995], [5.905, 2.562, 16.647], [1.706, 7.438, 12.66], [4.769, 2.976, 11.752], [7.624, 4.59, 7.69], [2.492, 8.738, 10.422], [6.378, 9.342, 13.807], [7.348, 4.135, 12.415], [2.707, 0.839, 10.471], [8.337, 10.475, 7.95], [10.288, 6.881, 9.262], [7.386, 8.302, 8.999], [2.107, 4.069, 9.504], [8.323, 10.09, 10.585], [5.408, 3.419, 7.554], [9.9, 5.67, 8.256], [2.924, 7.725, 11.641], [5.941, 8.11, 12.86], [10.489, 1.35, 7.538], [3.357, 1.663, 6.258], [1.993, 5.263, 10.592], [8.288, 2.269, 6.619], [1.258, 4.716, 11.896], [3.33, 6.173, 10.986], [1.653, 2.377, 12.953], [8.03, 8.499, 10.468], [9.252, 4.658, 5.768], [2.946, 2.609, 7.539], [0.332, 9.541, 6.107], [4.418, 8.157, 12.213], [2.288, 4.052, 7.868], [7.985, 3.82, 6.3], [8.599, 2.178, 9.254], [6.35, 3.179, 11.541], [4.647, 9.438, 7.339], [2.772, 10.079, 9.49], [0.233, 6.815, 6.085], [1.908, 10.267, 8.057], [6.268, 4.406, 8.543], [8.918, 1.454, 7.857], [4.84, 5.424, 5.936], [0.928, 3.815, 13.186], [10.433, 8.205, 8.334], [9.973, 9.337, 12.848], [6.348, 4.066, 10.101], [7.622, 9.087, 7.614], [9.27, 7.408, 10.468], [4.16, 0.255, 6.486], [5.475, 5.844, 8.51], [6.205, 3.252, 15.158], [4.175, 7.852, 7.092], [10.364, 5.351, 6.724], [8.543, 8.26, 6.561], [1.026, 4.237, 6.867], [5.432, 6.231, 15.056], [6.244, 6.738, 13.716], [4.233, 2.712, 5.342], [7.116, 1.744, 11.359], [5.255, 3.833, 5.957], [0.715, 5.977, 16.967], [6.818, 0.857, 22.667], [9.565, 0.764, 16.9], [6.821, 4.357, 22.677], [1.566, 0.855, 22.668], [8.303, 1.487, 18.188], [2.862, 9.598, 22.299], [5.895, 2.168, 14.049], [2.042, 5.908, 18.655], [9.588, 2.605, 20.908], [5.746, 7.643, 18.982], [5.646, 0.985, 18.984], [3.079, 9.31, 16.876], [9.259, 7.857, 22.72], [6.866, 6.104, 20.716], [6.756, 2.655, 18.576], [5.273, 4.624, 15.062], [6.862, 9.607, 20.71], [10.017, 7.875, 17.07], [0.403, 0.766, 19.082], [2.306, 10.382, 13.253], [8.716, 6.597, 17.89], [6.867, 2.613, 20.714], [8.157, 0.463, 15.394], [6.899, 6.006, 18.514], [1.614, 6.101, 20.716], [2.864, 2.601, 22.302], [6.818, 7.858, 22.669], [7.381, 9.213, 15.701], [7.849, 4.226, 17.835], [8.114, 9.604, 22.294], [4.334, 9.6, 20.908], [0.2, 0.855, 21.194], [8.115, 2.603, 22.298], [0.346, 0.776, 14.911], [8.115, 6.104, 22.301], [2.863, 6.099, 22.303], [0.2, 7.854, 21.195], [4.008, 7.851, 22.726], [4.436, 7.902, 17.456], [4.012, 4.349, 22.728], [9.844, 3.433, 13.37], [5.448, 7.851, 21.198], [0.458, 7.961, 18.924], [4.337, 6.101, 20.915], [0.38, 0.593, 12.928], [1.566, 7.851, 22.671], [0.203, 4.354, 21.198], [3.034, 7.894, 18.972], [1.841, 9.621, 18.655], [9.259, 0.851, 22.719], [9.586, 9.605, 20.902], [3.383, 6.204, 17.148], [4.007, 0.846, 22.721], [1.617, 2.611, 20.715], [8.952, 7.96, 15.21], [0.397, 4.389, 19.136], [5.684, 9.56, 16.758], [10.29, 7.583, 13.608], [5.454, 4.353, 21.202], [0.274, 2.607, 17.002], [1.61, 2.534, 18.654], [2.814, 4.079, 18.49], [4.339, 2.604, 20.914], [1.613, 9.602, 20.712], [9.262, 4.352, 22.722], [5.448, 0.851, 21.196], [5.731, 4.43, 19.098], [2.014, 10.087, 15.321], [1.57, 4.354, 22.676], [0.606, 9.806, 16.947], [9.587, 6.104, 20.912], [7.275, 10.09, 18.863], [3.039, 1.217, 15.688], [1.581, 2.52, 15.464], [2.878, 0.952, 18.467], [7.773, 3.91, 14.957], [6.118, 6.743, 16.492], [9.195, 5.864, 13.461], [4.542, 0.855, 17.131], [6.957, 0.755, 13.763], [9.76, 4.512, 17.402], [5.2, 6.06, 10.49], [2.267, 6.16, 15.367], [1.042, 7.916, 15.197], [1.51, 4.429, 14.561], [3.465, 1.507, 12.276], [4.057, 7.083, 14.897]]}, "structure_after_r2SCAN": {"cell_angstrom": [10.5, 10.5, 28.0], "elements": "O O Si O O Si O Si Si O O O Si O O O O O O O O O O Si O O O O O Si Si O Si Si O O O O Si O O O O Si Si O Si Si Si O O Si Si O Si O O O Si O O O Si O Si O O Si O O O Si O O Hf O O O Hf O Hf O O O O O O Hf O O Hf O O O O O Hf O Hf O Hf O Hf O Hf Hf O Hf Hf Hf O Hf O O Hf O O Hf O Hf O Hf O O O O O O O O Hf Hf O Hf O O O O Hf O Hf O O O Li O Li O O O O In Li In Li In O O In O", "tags": "1011100100000111101111000110011001011110001000101000001011010010000110101212212112111221121111211222112222122221212121221122122111121112222112121111111111111111", "positions_angstrom": [[7.035, 8.078, 11.509], [4.267, 9.809, 8.88], [8.646, 4.611, 13.365], [8.719, 9.599, 17.165], [9.761, 1.599, 11.518], [1.011, 0.326, 6.833], [6.202, 9.382, 6.96], [8.478, 1.276, 10.645], [4.406, 6.244, 7.302], [1.91, 1.123, 5.732], [3.037, 5.492, 7.692], [6.726, 3.792, 5.272], [10.164, 8.204, 6.72], [1.177, 6.502, 9.89], [6.06, 2.703, 16.249], [1.907, 7.41, 12.666], [4.735, 3.076, 11.646], [7.624, 4.59, 7.69], [2.534, 8.728, 10.398], [6.448, 9.593, 13.595], [7.549, 4.311, 12.194], [2.556, 0.835, 10.432], [8.337, 10.475, 7.95], [10.288, 6.881, 9.262], [7.386, 8.302, 8.999], [2.123, 4.064, 9.494], [8.391, 10.143, 10.53], [5.408, 3.419, 7.554], [9.9, 5.67, 8.256], [3.055, 7.727, 11.577], [6.039, 8.27, 12.764], [10.489, 1.35, 7.538], [3.357, 1.663, 6.258], [2.039, 5.316, 10.515], [8.288, 2.269, 6.619], [1.225, 4.826, 11.787], [3.404, 6.175, 10.914], [1.723, 2.482, 12.798], [8.1, 8.552, 10.425], [9.252, 4.658, 5.768], [2.946, 2.609, 7.539], [0.332, 9.541, 6.107], [4.529, 8.202, 12.116], [2.288, 4.052, 7.868], [7.985, 3.82, 6.3], [8.599, 2.178, 9.254], [6.38, 3.185, 11.765], [4.647, 9.438, 7.339], [2.76, 10.07, 9.47], [0.233, 6.815, 6.085], [1.908, 10.267, 8.057], [6.268, 4.406, 8.543], [8.918, 1.454, 7.857], [4.84, 5.424, 5.936], [1.024, 3.92, 13.082], [10.433, 8.205, 8.334], [10.191, 9.39, 12.481], [6.326, 4.054, 10.103], [7.622, 9.087, 7.614], [9.31, 7.428, 10.46], [4.16, 0.255, 6.486], [5.475, 5.844, 8.51], [6.366, 3.545, 14.882], [4.175, 7.852, 7.092], [10.364, 5.351, 6.724], [8.543, 8.26, 6.561], [1.026, 4.237, 6.867], [5.543, 6.404, 14.915], [6.425, 6.95, 13.661], [4.233, 2.712, 5.342], [7.101, 1.738, 11.375], [5.255, 3.833, 5.957], [0.776, 6.161, 16.655], [6.9, 1.045, 22.382], [9.742, 0.976, 16.7], [6.903, 4.544, 22.392], [1.649, 1.043, 22.383], [8.44, 1.753, 17.898], [2.944, 9.785, 22.014], [6.257, 2.629, 13.544], [2.098, 6.087, 18.374], [9.67, 2.793, 20.623], [5.841, 7.836, 18.728], [5.756, 1.17, 18.662], [3.264, 9.527, 16.662], [9.341, 8.045, 22.435], [6.948, 6.291, 20.43], [6.851, 2.852, 18.283], [5.308, 4.808, 14.767], [6.945, 9.794, 20.425], [10.123, 8.071, 16.843], [0.475, 0.97, 18.773], [2.496, 10.428, 13.055], [8.804, 6.814, 17.615], [6.949, 2.801, 20.428], [8.283, 0.743, 15.143], [7.019, 6.189, 18.289], [1.697, 6.289, 20.43], [2.947, 2.788, 22.016], [6.901, 8.046, 22.384], [7.541, 9.498, 15.446], [7.965, 4.425, 17.597], [8.196, 9.791, 22.009], [4.417, 9.787, 20.623], [0.283, 1.042, 20.909], [8.197, 2.791, 22.013], [0.473, 0.804, 14.62], [8.197, 6.292, 22.016], [2.945, 6.286, 22.018], [0.282, 8.041, 20.91], [4.09, 8.039, 22.441], [4.538, 8.032, 17.201], [4.095, 4.537, 22.442], [9.951, 3.611, 13.363], [5.531, 8.039, 20.913], [0.56, 8.139, 18.661], [4.419, 6.289, 20.63], [0.559, 0.648, 12.656], [1.648, 8.038, 22.386], [0.286, 4.542, 20.913], [3.121, 8.05, 18.694], [1.978, 9.806, 18.401], [9.341, 1.039, 22.434], [9.668, 9.793, 20.617], [3.434, 6.35, 16.877], [4.089, 1.034, 22.436], [1.699, 2.798, 20.429], [9.082, 8.215, 14.945], [0.468, 4.568, 18.83], [5.848, 9.683, 16.511], [10.412, 7.74, 13.434], [5.536, 4.541, 20.917], [0.448, 2.785, 16.676], [1.725, 2.735, 18.383], [2.92, 4.276, 18.281], [4.421, 2.791, 20.629], [1.695, 9.79, 20.427], [9.344, 4.54, 22.436], [5.53, 1.039, 20.911], [5.825, 4.6, 18.81], [2.158, 10.203, 15.093], [1.652, 4.541, 22.391], [0.765, 9.983, 16.722], [9.669, 6.292, 20.626], [7.292, 10.195, 18.554], [3.253, 1.354, 15.342], [1.875, 2.692, 15.217], [2.975, 1.152, 18.189], [7.873, 4.277, 14.792], [6.199, 6.769, 16.368], [9.342, 6.057, 13.249], [4.654, 0.968, 16.86], [7.181, 0.986, 13.427], [9.861, 4.664, 17.066], [5.266, 5.754, 10.529], [2.387, 6.372, 15.063], [1.178, 8.139, 15.01], [1.75, 4.538, 14.383], [3.512, 1.573, 12.123], [4.232, 7.362, 14.801]]}, "run_times": ["melt and quench of 2 cells with the learned potential PET-MAD, 64 runs (160 atoms): 4,083 to 8,524 s each on 4 vCPUs (AMD EPYC).", "r²SCAN relaxation, 127 runs (160 atoms): 105 to 904 s each on 16 vCPUs (AMD EPYC, Intel Xeon).", "HSE06 single point, 4 runs (160 atoms): 442 to 1,433 s each on 16 vCPUs (AMD EPYC, Intel Xeon)."]}